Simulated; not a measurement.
{"formula": "WMoS4", "space_group": "Cmm2", "property": "electric field gradients and quadrupole couplings", "method": {"name": "r²SCAN+rVV10", "program": "dft", "known_error": "In our tests on 74 crystals, 83 quadrupole couplings of various elements lay typically 10% from the measured ones, and within 25% four times in five, though small ones can be far off."}, "notes": ["The gradients are for atoms at rest. Vzz is the tensor's principal value of largest size. A coupling is the size of eQVzz/h, for the isotope's tabulated quadrupole moment Q (Stone, IAEA, INDC(NDS)-0833, 2021). A site's number counts its element's sites in the structure's order.", "Spin–orbit coupling is left out, which can move the gradients at and beside W. In our tests it moved some heavy elements' by next to nothing, and Bi's in Bi₂Se₃ by over half.", "We haven't compared a gradient at W with measurement, so the known error doesn't cover it."], "caution": "The crystal's structure or ground state is in some doubt; see the notes after the results.", "values": {"sites": {"W": {"Vzz_1e21_V_per_m2": -18.9, "asymmetry": 0.03}, "Mo": {"Vzz_1e21_V_per_m2": -7.06, "asymmetry": 0.18, "isotope": "95Mo", "quadrupole_coupling_size_MHz": 3.76, "highest_NQR_line_MHz": 1.12}, "S1": {"Vzz_1e21_V_per_m2": -5.15, "asymmetry": 0.19, "Vzz_axis": "along b", "isotope": "33S", "quadrupole_coupling_size_MHz": 8.65, "highest_NQR_line_MHz": 4.35}, "S2": {"Vzz_1e21_V_per_m2": -5.14, "asymmetry": 0.14, "Vzz_axis": "along b", "isotope": "33S", "quadrupole_coupling_size_MHz": 8.62, "highest_NQR_line_MHz": 4.32}}}, "structure": {"cell": {"a": 3.179, "b": 12.644, "c": 5.488}, "sites": [["W", "2a", 0, 0, 0], ["Mo", "2b", 0, 0.5, 0.4978], ["S", "4e", 0, 0.1233, 0.3318], ["S", "4e", 0, 0.3769, 0.833]], "relaxed_in": "r²SCAN+rVV10", "starting_structure": "a calculated one from the Open Quantum Materials Database"}, "ground_state": {"method": "r²SCAN+rVV10", "program": "dft", "energy_above_hull_meV_per_atom": 3, "magnetic_order": "none"}, "notes_on_the_results": {"notes": ["By Löwdin's projections, S1's p orbital along the axis of Vzz holds 1.55 electrons, and the two across it 1.39 each on average; S2's p orbital along the axis of Vzz holds 1.55 electrons, and the two across it 1.39 each on average. These counts move charge from anions to cations, so they compare only between sites with like neighbours, and to about 0.03 electron. In our tests an imbalance of under 0.2 electron followed the gradient poorly.", "The remaining notes are on the crystal's structure and ground state.", "At its size, the gap in r²SCAN+rVV10 is typically 20 to 40% too narrow, by our tests, and can be under half the real one."]}, "run_times": {"this_property": ["r²SCAN+rVV10 single point with electric field gradients (6 atoms, 360 k-points): 15 s on 4 vCPUs (Intel Xeon).", "r²SCAN+rVV10 single point (6 atoms, 360 k-points): 28 s on 4 vCPUs (Intel Xeon).", "Together these used 2.9 vCPU-minutes."]}}